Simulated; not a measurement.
{"formula": "Ni4SnSe8", "space_group": "F-43m", "property": "Mössbauer parameters", "of": {"nucleus": "119Sn"}, "method": {"name": "r²SCAN", "program": "dft", "known_error": "In our tests its isomer shifts missed 27 measured ones by 0.12 mm/s on average, and its splittings were typically a quarter off, and too large for tin(II)."}, "notes": ["The parameters are for atoms at rest. Velocities are for the γ ray of 23.87 keV. The splitting has the sign of eQVzz, for the excited level's tabulated quadrupole moment Q of −132 mb (Stone, IAEA, INDC(NDS)-0833, 2021).", "The hyperfine field rests on the calculated magnetic order, leaves out its orbital and dipolar parts, and isn't given as a value. At Sb in Pd₂MnSb it was 15% too large (Phys. Rev. C 13, OSTI 7362589).", "The isomer shift is against CaSnO₃ or SnO₂, from the density at the nucleus by a straight line that is fitted to the measured shifts of 27 sites. How well it ranks similar crystals hasn't been tested.", "Spin–orbit coupling is left out, which can move the gradients at and beside Sn. In our tests it moved some heavy elements' by next to nothing, and Bi's in Bi₂Se₃ by over half.", "The gradients are those of the magnetic state, whose order, uneven filling of the orbitals or slight distortion can give a site a gradient or an asymmetry that the structure's symmetry forbids.", "The remaining notes are on the crystal's structure and ground state.", "Without a U, r²SCAN can turn an insulating sulfide or selenide with moments into a metal, as r²SCAN did GaV₄S₈ in our tests, though most such metals had no gap in HSE06 either.", "r²SCAN can give a metal moments that are too large, or that the real one lacks, and can choose the wrong order."], "caution": "The crystal's structure or ground state is in some doubt; see the notes after the results.", "values": {"sites": {"Sn": {"isomer_shift_mm_per_s": 1.92, "quadrupole_splitting_mm_per_s": 0.04, "Vzz_1e21_V_per_m2": -0.49, "asymmetry": 0, "Vzz_axis": "along ⟨100⟩", "contact_hyperfine_field_T": null}}}, "structure": {"cell": {"a": 10.362}, "sites": [["Ni", "16e", 0.3823, 0.3823, 0.3823], ["Sn", "4a", 0, 0, 0], ["Se", "16e", 0.1422, 0.1422, 0.1422], ["Se", "16e", 0.6124, 0.6124, 0.6124]], "relaxed_in": "r²SCAN", "starting_structure": "a calculated one from the Alexandria database"}, "ground_state": {"method": "r²SCAN", "program": "dft", "energy_above_hull_meV_per_atom": 88, "magnetic_order": "antiferromagnetic", "kind_of_order_is_decided_in_this_method": false}, "notes_on_the_results": {"notes": ["At Sn the calculation gives a contact hyperfine field of zero.", "By Löwdin's projections, Sn's valence shell holds 1.34 s and 2.06 p electrons, of which the p orbital along the axis of Vzz holds 0.69 electrons, and the two across it 0.69 each on average. These counts move charge from anions to cations, so they compare only between sites with like neighbours, and to about 0.03 electron. In our tests an imbalance of under 0.2 electron followed the gradient poorly. In a few test crystals an s electron was worth about +3.6 mm/s of shift, and a p electron −0.4.", "The structure's symmetry would allow no gradient at Sn, but the magnetic order, or a distortion too slight to be shown, breaks that symmetry.", "The remaining notes are on the crystal's structure and ground state.", "The magnetic order is undecided, since the lowest states are too close to rank with confidence.", "In its magnetic order, a distortion strains the crystal by up to 1.6% and shifts atoms by up to 0.02 Å, which is averaged out in the structure that is given."]}, "run_times": {"this_property": ["r²SCAN single point with electric field gradients, 2 runs (26 atoms, spin-polarised): 88 s (96 k-points) and 1.8 min (245 k-points) on 16 vCPUs (Intel Xeon).", "r²SCAN single point (26 atoms, 216 k-points, spin-polarised): 2.8 min on 16 vCPUs (Intel Xeon).", "Together these used 97 vCPU-minutes."]}}